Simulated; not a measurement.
{"formula": "ZnMnSe2", "space_group": "R3m", "property": "a calculation that gave no result", "of": {"calculation": "magnetocrystalline anisotropy", "settings": {"functional": "r2SCAN", "self-consistent": false}}, "method": {"name": "magnetocrystalline anisotropy, for the crystal as relaxed in r²SCAN", "program": "dft"}, "notes": ["The remaining notes are on the crystal's structure and ground state.", "r²SCAN can choose the wrong magnetic order, or give one to a crystal that really has none."], "caution": "The crystal's structure or ground state is in some doubt; see the notes after the results.", "structure": {"cell": {"a": 4.052, "c": 20.132}, "sites": [["Zn", "3a", 0, 0, 0], ["Mn", "3a", 0, 0, 0.4994], ["Se", "3a", 0, 0, 0.3732], ["Se", "3a", 0, 0, 0.8779]], "relaxed_in": "r²SCAN", "starting_structure": "a calculated one from the Materials Project"}, "ground_state": {"method": "r²SCAN", "program": "dft", "energy_above_hull_meV_per_atom": 14, "magnetic_order": "antiferromagnetic"}, "notes_on_the_results": {"notes": ["The anisotropy is not settled, since spin–orbit coupling cants the spins or mixes the levels too strongly for second variation to hold. Second variation gives K = 35.10 MJ/m³, which isn't given as a value. Spin–orbit coupling is added to the collinear state by second variation. In r²SCAN the spin moments within atomic spheres are Mn ±4.23 μB. Without spin–orbit coupling, and on a rough k-mesh, the gap is about 1.7 eV. The finest k-mesh has 288 points, with 207 empty bands and a smearing of 0.05 eV.", "The remaining notes are on the crystal's structure and ground state.", "A non-collinear magnetic order, of which none was calculated, is likely to be lower.", "In its magnetic order, a distortion shifts atoms by up to 0.02 Å, which is averaged out in the structure that is given.", "Without a U, the gap in r²SCAN of a compound with moments on an open d shell can be several times too narrow."]}, "run_times": {"this_calculation": ["r²SCAN single point with force-theorem magnetic anisotropy, 2 runs (16 atoms, 36 k-points, spin-polarised): 84 s and 7.7 min (288-point k-mesh for the non-self-consistent bands) on 16 vCPUs (AMD EPYC).", "pymatgen, Ewald sums of magnetic dipoles: 2 s on 4 vCPUs (AMD EPYC).", "Together these used 2.4 vCPU-hours."]}}